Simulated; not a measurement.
{"formula": "Fr2NpCl6", "space_group": "Fm-3m", "property": "magnetic ground state among collinear orders", "method": {"name": "r²SCAN+rVV10", "program": "dft", "known_error": "On compounds of Ce, Yb and the actinides in our tests, it told rightly whether a magnet has a net moment or is an antiferromagnet in 29 of 41, and gave moments to 30 of 43 that have no magnetic order."}, "notes": ["The moments are spins alone, and a site's is that within a sphere whose radius is about 0.4 of its atom's shortest bond.", "The values with spin–orbit coupling rest on a further run, with no atom moved and the spins started along c. All the others leave it out. A small change in an actinide's spin doesn't show that the coupling matters little.", "Nearly all the compounds of Fr from which the hull is built are copies of like elements' compounds, so a missing competing phase is likelier than usual.", "A partly filled 5f shell has several states in r²SCAN, and a calculation can end in one that is up to 0.1 eV per atom above the lowest, with another gap and another ranking of the magnetic orders.", "The moments on neptunium are the spins alone, without the orbital moment, which opposes the spin and is usually as large or larger. The real moments on neptunium, and their order, may be quite different, or they may vanish.", "r²SCAN puts the filled 5f levels of neptunium too high and the empty ones too low, so the real gap may be much wider than r²SCAN's, as it was by 1.5 to 2 eV in our tests of three dioxides.", "With spin–orbit coupling a gap in r²SCAN+rVV10 is usually too narrow, so it needn't be nearer the real one than the gap without."], "caution": "Some of these results are doubtful; see the notes after them.", "values": {"magnetic_order": "ferromagnetic", "kind_of_order_is_decided_in_this_method": false, "net_moment_μB_per_formula_unit": 3.0, "magnetisation_T": 0.12, "site_moments_μB": {"Np": 2.86}, "with_spin_orbit": {"sizes_of_spin_moments_μB": {"Np": 2.72}, "net_spin_moment_μB_per_formula_unit": 2.87}, "without_it_on_the_same_k_points": {"sizes_of_spin_moments_μB": {"Np": 2.86}, "net_spin_moment_μB_per_formula_unit": 3.0}}, "structure": {"cell": {"a": 10.615}, "sites": [["Fr", "8c", 0.25, 0.25, 0.25], ["Np", "4a", 0, 0, 0], ["Cl", "24e", 0.2455, 0, 0]], "relaxed_in": "r²SCAN+rVV10", "starting_structure": "a guess, made by putting other elements into another crystal's structure, with its cell estimated from like compounds, by learned potentials and a fit to DFT's volumes"}, "ground_state": {"method": "r²SCAN+rVV10", "program": "dft", "energy_above_hull_meV_per_atom": 0}, "notes_on_the_results": {"notes": ["By their coarse meshes of k-points, the list's energies can be several meV off.", "The magnetic order is undecided, since the lowest states are too close to rank with confidence. One of them has opposed spins and no net moment, and the values are for another.", "No state is clearly lower than this one, of those found from five collinear starts. The list's distances and energies, per Np, are from rougher runs with fewer k-points, on the structure relaxed from parallel spins. With the full k-points, and relaxed only where that promised a gain, the best other state lies 0.1 meV per Np lower. That is so slight that parallel spins are shown by convention. The gap depends on the order: in r²SCAN+rVV10 and on the same k-points, another state, with opposed spins and no net moment, has a gap that is 0.09 eV wider. The list leaves out the state without moments, which lies at +2497."]}}